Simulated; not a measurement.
{"formula": "C7H11LaN10O6", "space_group": "I2_12_12_1", "property": "effective masses", "method": {"name": "r²SCAN+rVV10 without spin–orbit coupling or phonons, as the bare bands' conductivity masses, averaged over each edge's carriers at 300 K", "program": "The DFT code and BoltzTraP2 26.3.1"}, "notes": ["A carrier's mass is the harmonic mean over directions.", "The distance to the next band is the least at one k-point, among the states within 0.1 eV of the edge.", "A density-of-states mass gives the effective density of states at 300 K, and can lie under the conductivity mass where a band isn't parabolic.", "Values are capped at 50 mₑ. A heavier mass is only rough, and the interpolation's noise can make it far too light.", "Coordinates of k are in the reciprocal axes of the conventional cell.", "The remaining notes are on the crystal's structure and ground state.", "The gap in r²SCAN+rVV10 is typically 20 to 30% too narrow, by our tests."], "caution": "Some of these results are doubtful; see the notes after them.", "values": {"electron_mass_mₑ": 15, "electron_masses_by_direction_mₑ": {"along a": 5.9, "along b": "over 50", "along c": "over 50"}, "electron_density_of_states_mass_mₑ": 10, "effective_density_of_conduction_states_at_300_K_per_cm3": 8e+20, "conduction_bottom_at": "near k = (0, 0, 0.47)", "distance_to_the_next_conduction_band_eV": 0.02, "hole_mass_mₑ": 8.6, "hole_masses_by_direction_mₑ": {"along b": 8.3, "along a": 8.6, "along c": 8.9}, "hole_density_of_states_mass_mₑ": 6.4, "effective_density_of_valence_states_at_300_K_per_cm3": 4.1e+20, "valence_top_at": "Γ", "distance_to_the_next_valence_band_eV": 0.04}, "structure": {"cell": {"a": 8.958, "b": 12.958, "c": 12.53}, "sites": [["La", "4c", 0, 0.25, 0.2146], ["C", "4a", 0.1553, 0, 0.25], ["C", "4a", 0.3205, 0, 0.25], ["C", "4b", 0.25, 0.2274, 0], ["C", "4b", 0.25, 0.3393, 0], ["C", "4b", 0.25, 0.5444, 0], ["C", "8d", 0.1632, 0.4889, 0.0713], ["O", "4b", 0.25, 0.843, 0], ["O", "4c", 0, 0.25, 0.4173], ["O", "8d", 0.0899, 0.0832, 0.2715], ["O", "8d", 0.2339, 0.2798, 0.7238], ["N", "8d", 0.0447, 0.45, 0.7406], ["N", "8d", 0.0952, 0.0837, 0.7341], ["N", "8d", 0.1628, 0.1691, 0.0613], ["N", "8d", 0.1633, 0.3856, 0.0725], ["N", "8d", 0.1977, 0.0719, 0.0365], ["H", "4b", 0.25, 0.6279, 0], ["H", "8d", 0.0797, 0.2212, 0.4614], ["H", "8d", 0.0914, 0.473, 0.3712], ["H", "8d", 0.2427, 0.1107, 0.5605], ["H", "8d", 0.1702, 0.2179, 0.7258], ["H", "8d", 0.171, 0.3418, 0.7313]], "relaxed_in": "r²SCAN+rVV10", "starting_structure": "a measured one from the Crystallography Open Database"}, "ground_state": {"method": "r²SCAN+rVV10", "program": "dft", "energy_above_hull_meV_per_atom": 209, "magnetic_order": "none"}, "notes_on_the_results": {"notes": ["Electrons, whose edge lies at a point near k = (0, 0, 0.47): 5.93 mₑ along a, 57 along b and 61 along c, with a harmonic mean of 14.8. Their density-of-states mass, with all bands and valleys, is 10.0 mₑ. At the edge's own wavevector, the next band lies 0.22 eV higher. Among the states within 0.1 eV of the edge, that vertical distance falls to about 0.02 eV."], "on_the_method": {"known_error": "We have no test on bands as narrow as its electrons' and holes', whose masses depend strongly on the functional, and whose real carriers often hop as small polarons."}}, "run_times": {"this_property": ["r²SCAN+rVV10 single point with band energies, 6 runs (70 atoms, 16 k-points): from 12 s (bands at 1 k-point) to 5.6 min (bands at 320 k-points) on 16 vCPUs (AMD EPYC), summing to 14 min.", "BoltzTraP2, band interpolation and Boltzmann transport (70 atoms, 10 bands, 167 irreducible k-points): 4 s on 4 vCPUs (AMD EPYC).", "Together these used 3.9 vCPU-hours."]}}